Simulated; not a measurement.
{"formula": "MnFe2O4", "space_group": "Fd-3m", "property": "the elastic constants, and the bulk, shear and Young's moduli, in HSE06+D3", "method": {"name": "small strains in HSE06, starting from the crystal as relaxed in HSE06+D3", "program": "dft", "run_in": "HSE06+D3", "as_run": ["The DFT code strained the relaxed crystal in HSE06+D3. Its stresses aren't corrected for its coarse k-mesh, since r²SCAN may not hold this insulator's state."], "in_general": "The crystal is relaxed in HSE06, with D3 dispersion if its ground state is in HSE06+D3 or has layers, chains or molecules, and strained slightly along each independent direction, in its magnetic order. Each cell's atoms are relaxed on a coarse k-mesh, and r²SCAN's change of stress on a fine one corrects for that, except in magnetic, correlated or nearly gapless insulators. The moduli are Hill's means at 0 K. The DFT code relaxes the crystal and each strained cell's atoms, and gives the stresses. Our own scripts combine them and fit the constants.", "caveats": ["It is calculated as a normal spinel, with all the Mn on the tetrahedral sites. Real samples are partly inverted."]}, "notes": ["The DFT code strained the relaxed crystal in HSE06+D3. Its stresses aren't corrected for its coarse k-mesh, since r²SCAN may not hold this insulator's state."], "caution": "Some of these results are doubtful; see the notes after them.", "values": {"bulk_modulus_in_HSE06+D3_in_GPa": 182, "shear_modulus_in_HSE06+D3_in_GPa": 66, "Young's_modulus_in_HSE06+D3_in_GPa": 178}, "structure": {"origin_choice": 2, "cell": {"a": 8.456}, "sites": [["Mn", "8a", 0.125, 0.125, 0.125], ["Fe", "16d", 0.5, 0.5, 0.5], ["O", "32e", 0.2612, 0.2612, 0.2612]], "relaxed_in": "HSE06+D3", "starting_structure": "a measured one from the Crystallography Open Database"}, "notes_on_the_results": {"notes": ["Elastic constants in GPa (atoms relaxed under strains of about 1%): C₁₁ = 239, C₁₂ = 153, C₄₄ = 89.2.", "A polycrystal, by Hill's mean: bulk modulus 182 GPa, shear modulus 66.5 GPa, Young's modulus 178 GPa, Poisson's ratio 0.34."], "on_the_method": {"caveats": ["D3's coefficients change steeply with this crystal's size, which may have given it a false cell, energy, modulus or magnetic order."]}}, "run_times": {"this_calculation": ["HSE06+D3 relaxation in a fixed cell for the elastic constants, 3 runs (14 atoms, 4×4×4 k-mesh, spin-polarised): from 1.7 min (1 step) to 12 min (5 steps) on 16 vCPUs (Intel Xeon), summing to 18 min."]}}